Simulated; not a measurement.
{"formula": "SbO2", "space_group": "C2/c", "property": "point defect", "of": {"defect": "N on O's site", "site": ["O", "8f", 0.0938, 0.0876, 0.9657]}, "method": {"name": "HSE06 supercell at one k-point, with the atoms held where r²SCAN left them after a search in PBEsol, and corrected for its size", "program": "VASP 6.6.1, with our DFT code for the band gap and the permittivities, and pydefect 0.10.1 for the correction"}, "notes": ["VASP then ran HSE06 on three of the defect's structures and on the perfect cell, with the atoms held. Those are the states that were stable in r²SCAN or might become so, and the hybrid hasn't tested any other charge. The valence-band top is the perfect cell's highest level, moved by r²SCAN's step from its k-point to the true top, and the gap of 3.5 eV is HSE06's by our DFT code. These values leave out spin–orbit coupling, which hardly changes the ground state's gap.", "Only the nearest neighbours are listed, so longer bonds may be left out.", "The remaining notes are on the crystal's structure and ground state.", "The gap in r²SCAN is typically 20 to 30% too narrow, by our tests."], "caution": "Some of these results are doubtful; see the notes after them.", "values": {"host_band_gap_eV": 3.51, "stable_charges": [1, 0, -1], "transition_levels": [{"charges": "+1/0", "above_valence_band_eV": 0.04, "below_conduction_band_eV": 3.47}, {"charges": "0/-1", "above_valence_band_eV": 1.08, "below_conduction_band_eV": 2.43}]}, "structure": {"cell": {"a": 12.127, "b": 4.864, "c": 5.406, "beta": 104.21}, "sites": [["Sb", "4c", 0.25, 0.25, 0], ["Sb", "4e", 0, 0.2124, 0.25], ["O", "8f", 0.0938, 0.0876, 0.9657], ["O", "8f", 0.1924, 0.4483, 0.6761]], "relaxed_in": "r²SCAN", "starting_structure": "a measured one from the Crystallography Open Database"}, "ground_state": {"method": "r²SCAN", "program": "our DFT code", "energy_above_hull_meV_per_atom": 0, "magnetic_order": "none"}, "notes_on_the_results": {"notes": ["Charges from +1 to −1 were calculated, in a supercell of 72 atoms whose images lie 10.2 Å apart. There, at one mean-value k-point, away from Γ, VASP relaxed ten defect structures with PBEsol, and then, with r²SCAN, the best at each charge that the defect held. A relaxation stops, often at its first step in the second functional, once it is predicted to gain under 4 meV more in the first or 8 meV in the second, and that gain is counted. One that runs out of steps may have up to 50 meV left. The size correction (after Kumagai and Oba) uses a static permittivity of 12 to 31 by axis. Of two sites it is on the one that is lowest at a charge of −1, by 0.19 eV in PBEsol. Its other charges were started only there, and on another site its levels may differ.", "As the Fermi level rises through the gap, the defect's charge goes from +1 to 0, then −1. (+1/0) lies 0.04 eV above the valence-band top and 3.47 eV below the conduction-band bottom. (0/−1) lies 1.08 eV above the valence-band top and 2.43 eV below the conduction-band bottom.", "Counting from the valence-band top, the study from r²SCAN's energies, in the same gap, has (+1/0) at 0.31 eV; (0/−1) at 1.21 eV.", "At a charge of −1, it has 3 Sb at 1.99 to 2.06 Å, where O had 3 Sb at 2.02 to 2.21 Å. At a charge of 0, with one unpaired electron and 77% of the atoms' spin on one N, it has 3 Sb at 2.06 to 2.16 Å, where O had 3 Sb at 2.02 to 2.21 Å. At a charge of +1, it has 3 Sb at 2.03 to 2.07 Å, where O had 3 Sb at 2.02 to 2.21 Å.", "The level (+1/0) lies so near the valence-band top that the charge +1 may not be stable. In the study in r²SCAN, the last hole at a charge of +1 is bound hardly more deeply, if at all, than one that traps itself in the perfect crystal, which gains 0.31 eV with its self-interaction avoided. So it may belong or pass to the host, and that charge may not be stable. HSE06 often makes so wide a gap too narrow, by a few tenths of an eV or, in the widest, by over 2 eV, so levels may lie further from one edge or both than is given, and one just inside the true gap may be missed."], "on_the_method": {"known_error": "Only two deep acceptors' levels were checked, which were 0.06 and 0.13 eV deeper than measured."}}, "run_times": {"this_property": ["Our DFT code, r²SCAN single point (12 atoms, 60 k-points): 4 s on 4 vCPUs (AMD EPYC).", "Our DFT code, HSE06 single point with band energies (12 atoms, 60 k-points, bands at 3 k-points): 2.5 min on 16 vCPUs (Intel Xeon).", "Our DFT code, r²SCAN single point with band energies (12 atoms, 120 k-points, bands at 4 k-points): 8 s on 4 vCPUs (AMD EPYC).", "Our DFT code, r²SCAN DFPT Γ-point phonons, permittivity and Born charges with their ground state (12 atoms, 100 k-points, further k-points of its own for the field's response): 26 s on 16 vCPUs (AMD EPYC).", "pydefect, finite-size charge corrections, 11 runs: 1 to 3 s each on 4 vCPUs (AMD EPYC), summing to 22 s.", "Its runs, timed or not, include those on the perfect crystal, and the semilocal search for the defect's structures."]}}